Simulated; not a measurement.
{"formula": "C8H5F", "space_group": "P2_1/c", "property": "electric field gradients and quadrupole couplings", "method": {"name": "r²SCAN+rVV10", "program": "dft", "known_error": "In our tests on 74 crystals, 83 quadrupole couplings of various elements lay typically 10% from the measured ones, and within 25% four times in five, though small ones can be far off."}, "notes": ["The gradients are for atoms at rest. Vzz is the tensor's principal value of largest size. A coupling is the size of eQVzz/h, for the isotope's tabulated quadrupole moment Q (Stone, IAEA, INDC(NDS)-0833, 2021). A site's number counts its element's sites in the structure's order.", "Our tests had no ²H. Where water or a CH₃, NH₃ or NH₄ group turns, a measured coupling is an average, and can be far smaller.", "The remaining notes are on the crystal's structure and ground state.", "In a crystal of molecules, the gap in r²SCAN+rVV10 was typically 35 to 45% narrower than by G₀W₀ in our tests."], "caution": "Some of these results are doubtful; see the notes after them.", "structure": {"cell": {"a": 7.047, "b": 6.509, "c": 12.879, "beta": 100.94}, "sites": [["C", "4e", 0.0057, 0.1445, 0.1646], ["C", "4e", 0.1221, 0.2278, 0.6501], ["C", "4e", 0.201, 0.6224, 0.1029], ["C", "4e", 0.26, 0.0781, 0.634], ["C", "4e", 0.3355, 0.7313, 0.5873], ["C", "4e", 0.4076, 0.0166, 0.366], ["C", "4e", 0.457, 0.1291, 0.6491], ["C", "4e", 0.4722, 0.2118, 0.3967], ["H", "4e", 0.0492, 0.6626, 0.0905], ["H", "4e", 0.0954, 0.5297, 0.323], ["H", "4e", 0.2554, 0.521, 0.8551], ["H", "4e", 0.292, 0.5765, 0.5629], ["H", "4e", 0.503, 0.216, 0.1723], ["F", "4e", 0.3406, 0.1455, 0.9121]], "relaxed_in": "r²SCAN+rVV10", "starting_structure": "a measured one from the Crystallography Open Database"}, "values": {"sites": {"C1": {"Vzz_1e21_V_per_m2": -2.47, "asymmetry": 0.06}, "C2": {"Vzz_1e21_V_per_m2": -2.48, "asymmetry": 0.07}, "C3": {"Vzz_1e21_V_per_m2": 2.87, "asymmetry": 0.14}, "C4": {"Vzz_1e21_V_per_m2": -1.73, "asymmetry": 0.84}, "C5": {"Vzz_1e21_V_per_m2": 2.44, "asymmetry": 0.2}, "C6": {"Vzz_1e21_V_per_m2": 2.44, "asymmetry": 0.19}, "C7": {"Vzz_1e21_V_per_m2": 2.86, "asymmetry": 0.14}, "C8": {"Vzz_1e21_V_per_m2": -4.54, "asymmetry": 0.85}, "H1": {"Vzz_1e21_V_per_m2": 2.87, "asymmetry": 0.07, "Vzz_axis": "towards a neighbouring C", "isotope": "2H", "quadrupole_coupling_size_MHz": 0.198, "highest_NQR_line_MHz": 0.152}, "H2": {"Vzz_1e21_V_per_m2": 3.18, "asymmetry": 0.01, "Vzz_axis": "towards a neighbouring C", "isotope": "2H", "quadrupole_coupling_size_MHz": 0.22, "highest_NQR_line_MHz": 0.165}, "H3": {"Vzz_1e21_V_per_m2": 2.86, "asymmetry": 0.07, "Vzz_axis": "towards a neighbouring C", "isotope": "2H", "quadrupole_coupling_size_MHz": 0.198, "highest_NQR_line_MHz": 0.152}, "H4": {"Vzz_1e21_V_per_m2": 2.88, "asymmetry": 0.06, "Vzz_axis": "towards a neighbouring C", "isotope": "2H", "quadrupole_coupling_size_MHz": 0.199, "highest_NQR_line_MHz": 0.152}, "H5": {"Vzz_1e21_V_per_m2": 2.86, "asymmetry": 0.06, "Vzz_axis": "towards a neighbouring C", "isotope": "2H", "quadrupole_coupling_size_MHz": 0.198, "highest_NQR_line_MHz": 0.151}, "F": {"Vzz_1e21_V_per_m2": 26.9, "asymmetry": 0.19}}}, "ground_state": {"method": "r²SCAN+rVV10", "program": "dft", "energy_above_hull_meV_per_atom": 350, "magnetic_order": "none"}, "notes_on_the_results": {"notes": ["Where the asymmetry is near 1, Vzz's sign and axis say little.", "The remaining notes are on the crystal's structure and ground state.", "Its volume ends 5% smaller than in the measured structure from which it began. The calculation leaves out thermal and zero-point expansion."]}, "run_times": {"this_property": ["r²SCAN+rVV10 single point with electric field gradients (56 atoms, 72 k-points): 19 s on 16 vCPUs (Intel Xeon)."]}}